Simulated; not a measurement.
{"formula": "Pt2RhIn", "space_group": "P4/mmm", "property": "plasma frequency and Fermi velocity", "method": {"name": "r²SCAN", "program": "The DFT code and BoltzTraP2 26.3.1", "known_error": "In our tests on 28 metals, its plasma frequencies missed the measured ones by 13% in the median and were mostly too high, most of all in the magnets Fe and FeSn, at 1.7 and 2.6 times the measured."}, "notes": ["BoltzTraP2 interpolated the bands from 292 irreducible k-points. The sums over the Fermi surface are at 300 K, without spin–orbit coupling. The plasma frequency is Drude's, unscreened. All electrons are taken to have one mean free path λ, which isn't calculated. Correlations that make electrons heavier are left out."], "values": {"plasma_frequency_eV": 5.83, "rms_fermi_velocity_1e5_m_per_s": 4.95, "resistivity_times_mean_free_path_1e-16_ohm_m2": 7.84, "lowest_plasma_frequency_eV": 5.38, "highest_plasma_frequency_eV": 6.04, "resistivity_times_mean_free_path_along_best_axis_1e-16_ohm_m2": 7.45, "resistivity_times_mean_free_path_along_worst_axis_1e-16_ohm_m2": 8.76}, "structure": {"cell": {"a": 3.93, "c": 4.095}, "sites": [["Pt", "2e", 0, 0.5, 0.5], ["Rh", "1a", 0, 0, 0], ["In", "1c", 0.5, 0.5, 0]], "relaxed_in": "r²SCAN", "starting_structure": "a calculated one from the Alexandria database"}, "ground_state": {"method": "r²SCAN", "program": "dft", "energy_above_hull_meV_per_atom": 22, "magnetic_order": "none"}, "notes_on_the_results": {"notes": ["The plasma frequency is 6.04 eV in the ab plane and 5.38 along c, with a root mean square of 5.83. On their own k-mesh, these sums have 0.84 states per eV and atom at the Fermi level.", "The resistivity times λ is 7.45 × 10⁻¹⁶ Ω m² in the ab plane and 8.76 along c, with a harmonic mean of 7.84."]}, "run_times": {"this_property": ["r²SCAN single point with band energies, 3 runs (4 atoms, 686 k-points): from 9 s (bands at 120 k-points) to 11 s (bands at 320 k-points) on 4 vCPUs (AMD EPYC), summing to 30 s.", "BoltzTraP2, band interpolation and Boltzmann transport, 2 runs (4 atoms, 7 bands): 9 s (120 irreducible k-points) and 9 s (292 irreducible k-points) on 4 vCPUs (AMD EPYC).", "Together these used 3.2 vCPU-minutes."]}}